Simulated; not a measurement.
{"formula": "MgCu4Zn8", "space_group": "I4/m", "property": "orbital make-up of the electronic states", "method": {"name": "r²SCAN, with Löwdin's projections of the states", "program": "our DFT code", "known_error": "In our tests on 61 crystals, our DFT code and VASP agreed within 0.05 eV on a centre and 1 point on a share nine times in ten, but another choice of orbitals often changes a share by 10 to 60% of itself, and typically moves a centre by 0.1 eV, or by 0.3 for an early metal's d and 0.7 for a metal's p."}, "notes": ["Our DFT code projects the states on free atoms' orbitals, made orthogonal by Löwdin's method, and our own script averages over energy, so counts and shares are approximate.", "A shell's centre is the mean energy of the middle 80% of its filled states, over all its element's atoms, and its marks are the means around their 10% and 90% points. Its count includes its share of the bonds, so a formally empty shell has one too.", "In our tests against measurement (in arXiv:1505.05245 and arXiv:2007.11150), r²SCAN put the d states of Zn and Cd 1.6 to 3.2 eV too high.", "Energies are from the Fermi level, and states are counted down to −12 eV, or −17 for Zn 3d. A shell may have gaps between its marks, so its centre is a mean and needn't be a level. Weight in a distant band can pull a mark far out, and the centre too.", "Densities of states are of both spins, and are converged to about 5%, except beside narrow peaks and in dips. Those at the Fermi level are averaged over about 0.1 eV, so beside a steep edge they take in its tail."], "caution": "Some of these results are doubtful; see the notes after them.", "values": {"filled_shells": {"Cu 3d": {"electrons_per_atom": 9.8, "centre_eV": -3.57, "lower_mark_eV": -4.5, "upper_mark_eV": -2.8}, "Zn 3d": {"electrons_per_atom": 10.0, "centre_eV": -7.92, "lower_mark_eV": -8.5, "upper_mark_eV": -7.4}}, "states_at_the_fermi_level_per_eV_per_atom": 0.23, "mean_states_per_eV_per_atom_in_ranges_from_the_fermi_level": {"−1.5 to 0 eV": 0.26, "−0.3 to 0 eV": 0.22, "0 to 0.3 eV": 0.19, "0 to 1.5 eV": 0.21}, "shares_at_the_fermi_level_percent": {"Cu 3d": 6, "Zn 3d": 2, "the rest": 92}, "states_at_the_fermi_level_per_eV_per_atom_of_its_element": {"Cu 3d": 0.047, "Zn 3d": 0.006}}, "structure": {"cell": {"a": 10.977, "c": 2.901}, "sites": [["Mg", "2a", 0, 0, 0], ["Cu", "8h", 0.2888, 0.4704, 0], ["Zn", "8h", 0.0914, 0.6104, 0], ["Zn", "8h", 0.1574, 0.2087, 0]], "relaxed_in": "r²SCAN", "starting_structure": "a calculated one from the Alexandria database"}, "ground_state": {"method": "r²SCAN", "program": "our DFT code", "energy_above_hull_meV_per_atom": 67, "magnetic_order": "none"}, "notes_on_the_results": {"notes": ["Within 1.5 eV of the Fermi level the density of states, per eV and atom and averaged over about 0.1 eV, is highest (0.31) at −1.35 eV. Within 1.5 eV of the Fermi level it is lowest (0.16) at +0.55 eV.", "The rest of the states lies in shells that aren't named, such as most elements' outer s, or in no orbital, as between the atoms. At the Fermi level it is so large that the named shells are a poor description. Most metals' empty p shells aren't projected on, so their neighbours' counts and shares take in part of that weight.", "The remaining notes are on the crystal's structure and ground state.", "The crystal's relaxation moved far from the starting structure.", "Another structure of this formula, one from Alexandria in space group I4/mmm, lies 45 meV per atom below the crystal."]}, "run_times": {"this_property": ["Our DFT code, r²SCAN single point with density of states (13 atoms, 13×13×13 k-mesh, 23×23×23 k-mesh for the density of states): 4.2 min on 16 vCPUs (Intel Xeon)."]}}